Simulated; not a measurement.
{"property": "binding energies and charge levels of a defect pair", "host": "wurtzite AlN", "formula": "AlN", "space_group": "P6_3mc", "defect": "Ca on a site of Al next to Ca on a site of Al", "symbol": "Ca_Al–Ca_Al", "method": "The defects' values and the gaps are calculated by DFT, and not measured. The main ones are the hybrid HSE06's, with PBE0's and r²SCAN's beside them where those were obtained. The program is the DFT code, a plane-wave PAW code, at 420 eV, with one mean-value k-point in each supercell. In every functional the cell is held at r²SCAN's lattice, and the host's sites and the distances between them are r²SCAN's. At each charge r²SCAN relaxed many starts in the small cell (sites, bonds made or broken, spins and random moves), and the best of those in the main cell. HSE06 then relaxed the best few at the charges that might be stable, with further starts where a carrier might settle on one atom. PBE0, whose gap is wider, relaxed HSE06's lowest states again. Charged cells have Kumagai and Oba's correction (Phys. Rev. B 89, 195205), by our own code, with the static permittivity. Band edges are the perfect crystal's in the same functional, a hybrid's from a coarse mesh plus r²SCAN's change to a fine one, and they aren't shifted to the measured gap. As a check of the size, r²SCAN's lowest structures were relaxed again in the large cell. There is no spin–orbit coupling, dispersion term or vibrational energy. Each run's spin is collinear and fixed. Open shells with no net spin were tried only on dangling bonds in a covalent crystal, or where some moments had turned over by themselves. Holes on separate anions were mostly tried only with parallel spins, so their net spin is undecided.", "known_error": "Against 60 measured levels of pairs, most of them in Si and none a deep one in an oxide, this method's HSE06 missed by 0.09 eV on average and by at most 0.42, so close levels or spins may be in the wrong order, and 14 of the 60 came out metastable or at or beyond a band's edge. Against 18 measured binding energies HSE06 missed by 0.21 eV on average and by at most 0.74, nearly always binding too strongly. Other functionals' values weren't checked against measurements. Levels in wide-gap oxides and nitrides are probably less sure, since they move with the share of exact exchange. The large cell moved about 95% of r²SCAN's levels and bindings by 0.09 eV or less, though it tends to move a layered host's further. Searching 61 defects again, with three times the random moves, found a lower state in HSE06 for 5 of them, by 0.2 to 0.5 eV, and at 7 of 183 stable charges.", "definitions": "The two parts are nearest neighbours of their kinds of site, and an interstitial lies beside its partner or on an atom beside it. A binding energy is the separate parts' energy less the pair's, so it's positive where they attract. At a fixed charge the parts share it in the cheapest way that their counted states allow, which may leave a hole (h⁺) or an electron (e⁻) to the crystal. At a given Fermi level each has its own stable charge, and electrons come and go at that level. A neutral defect is the lowest of its neutral state and its charged ones with their carriers given to the crystal, at the band's edge or self-trapped. Each charge has the lowest sites, shape and spin that were found for it, so a level may join states on unlike sites. Levels are thermodynamic. Stable charges, structures and unlabelled values are HSE06's. A level at or just beyond an edge is of a localised state, and may lie inside the real gap, above all where HSE06's is too narrow. Another functional's values are for the same charges, from its own valence band, and may lie outside its own gap. They're left out where no such state was obtained in it, or its lowest isn't counted. A state isn't counted if a carrier has over 30% of its weight spread on the far half of the atoms, so shallow, hydrogen-like levels are missing, and such a donor or acceptor shows as charged across the gap. Nor is one in which the host breaks down at an extreme charge, by joining its anions with more holes than the parts bring or by further atoms leaving their sites, though most that have a milder charge's shape do count, as do most pairs with v_O at +2. Such states weren't searched in full. A state's energy is its cell's less the perfect cell's, with its electrons exchanged at the valence band's top and no reservoir for its atoms. Its nearest atoms are in Å from its middle. An atom's moment is the spin in its share of the cell, which can be a neighbour's dangling bond's. A small v is a vacancy.", "notes_with_values_in_HSE06_unless_they_name_another_method": ["Some of these results are doubtful; see the notes after them."], "band_gap_eV": {"HSE06": 5.6, "PBE0": 6.32, "r2SCAN": 4.88}, "binding_energies": {"at_fixed_charge": [{"reaction": "Ca_Al(+1) + Ca_Al(+1) → Ca_Al–Ca_Al(+2)", "binding_eV": {"HSE06": -0.11, "PBE0": -0.11, "r2SCAN": -0.19, "r2SCAN_in_the_large_cell": -0.13}}, {"reaction": "Ca_Al(0) + Ca_Al(+1) → Ca_Al–Ca_Al(+1)", "binding_eV": {"HSE06": 0.26, "PBE0": 0.27, "r2SCAN": 0.2, "r2SCAN_in_the_large_cell": 0.28}}, {"reaction": "Ca_Al(0) + Ca_Al(0) → Ca_Al–Ca_Al(0)", "binding_eV": {"HSE06": 0.17, "PBE0": 0.17, "r2SCAN": 0.14, "r2SCAN_in_the_large_cell": 0.16}}, {"reaction": "Ca_Al(-1) + Ca_Al(0) → Ca_Al–Ca_Al(-1)", "binding_eV": {"HSE06": 0.19, "PBE0": 0.19, "r2SCAN": 0.14, "r2SCAN_in_the_large_cell": 0.2}}, {"reaction": "Ca_Al(-1) + Ca_Al(-1) → Ca_Al–Ca_Al(-2)", "binding_eV": {"HSE06": -0.64, "PBE0": -0.64, "r2SCAN": -0.64, "r2SCAN_in_the_large_cell": -0.59}}], "by_fermi_level_in_HSE06": [{"fermi_level": "the valence band's top", "reaction": "Ca_Al(+1) + Ca_Al(+1) → Ca_Al–Ca_Al(+2)", "binding_eV": {"HSE06": -0.11}}, {"fermi_level": "mid-gap", "reaction": "Ca_Al(-1) + Ca_Al(-1) → Ca_Al–Ca_Al(-2)", "binding_eV": {"HSE06": -0.64}}, {"fermi_level": "the conduction band's bottom", "reaction": "Ca_Al(-1) + Ca_Al(-1) → Ca_Al–Ca_Al(-2)", "binding_eV": {"HSE06": -0.64}}], "between_neutral_defects_in_HSE06": {"binding_eV": {"HSE06": 0.17}, "with_their_carriers_in_the_crystal": []}, "further_apart_in_r2SCAN": {"charge": -2, "about": "Some pairings beyond nearest neighbours, on the nearest pair's kinds of site, each relaxed once at its spin, with no search. A negative energy means that it's bound more strongly.", "pairings": [{"sites_apart_Å": 4.37, "energy_above_the_nearest_pair_eV": {"r2SCAN": -0.34}}, {"sites_apart_Å": 4.37, "energy_above_the_nearest_pair_eV": {"r2SCAN": -0.32}}, {"sites_apart_Å": 4.37, "energy_above_the_nearest_pair_eV": {"r2SCAN": -0.29}}]}}, "stable_charges_in_HSE06": [2, 1, 0, -1, -2], "charge_transition_levels": [{"transition": "(+2/+1)", "above_valence_band_eV": {"HSE06": 0.08, "PBE0": 0.46, "r2SCAN": -0.35, "r2SCAN_in_the_large_cell": -0.35}, "below_conduction_band_in_HSE06_eV": 5.52}, {"transition": "(+1/0)", "above_valence_band_eV": {"HSE06": 0.56, "PBE0": 0.93, "r2SCAN": 0.09, "r2SCAN_in_the_large_cell": 0.18}, "below_conduction_band_in_HSE06_eV": 5.04}, {"transition": "(0/-1)", "above_valence_band_eV": {"HSE06": 1.01, "PBE0": 1.38, "r2SCAN": 0.6, "r2SCAN_in_the_large_cell": 0.53}, "below_conduction_band_in_HSE06_eV": 4.59}, {"transition": "(-1/-2)", "above_valence_band_eV": {"HSE06": 1.86, "PBE0": 2.23, "r2SCAN": 1.37, "r2SCAN_in_the_large_cell": 1.37}, "below_conduction_band_in_HSE06_eV": 3.74}], "parts_alone": {"Ca_Al": {"stable_charges_in_HSE06": [1, 0, -1], "charge_transition_levels": [{"transition": "(+1/0)", "above_valence_band_eV": {"HSE06": 0.46, "PBE0": 0.83, "r2SCAN": 0.04, "r2SCAN_in_the_large_cell": 0.06}, "below_conduction_band_in_HSE06_eV": 5.14}, {"transition": "(0/-1)", "above_valence_band_eV": {"HSE06": 1.03, "PBE0": 1.4, "r2SCAN": 0.59, "r2SCAN_in_the_large_cell": 0.57}, "below_conduction_band_in_HSE06_eV": 4.57}]}}, "states": [{"method": "HSE06", "charge": 4, "stable_for_fermi_levels_eV": null, "net_spin_μB": 2, "structure": "One Ca lies on a 4-fold site of Al, with 5 N at 2.19 to 2.76 Å. One Ca lies on a 4-fold site of Al, with 5 N at 2.20 to 2.85 Å. Those two atoms are 3.30 Å apart. Its largest moments, in μB, are 0.75 on N, 0.74 on N, 0.74 on N, 0.73 on N, -0.73 on N and -0.71 on N. With opposed moments it may be a broken-symmetry stand-in, in which case the true spin state and the gaps to other spins may differ.", "energy_eV": {"HSE06": -2549.41}, "of_which_Kumagai_Oba_correction_eV": 3.515}, {"method": "HSE06", "charge": 3, "stable_for_fermi_levels_eV": null, "net_spin_μB": 3, "structure": "One Ca lies on a 4-fold site of Al, with 5 N at 2.22 to 2.79 Å. One Ca lies 0.33 Å from a 4-fold site of Al, with 5 N at 2.19 to 2.65 Å. Those two atoms are 3.24 Å apart. Its largest moments, in μB, are 0.78 on N, 0.75 on N, 0.74 on N, -0.74 on N, 0.74 on N and 0.15 on Ca. With opposed moments it may be a broken-symmetry stand-in, in which case the true spin state and the gaps to other spins may differ.", "energy_eV": {"HSE06": -2550.14}, "of_which_Kumagai_Oba_correction_eV": 2.156}, {"method": "HSE06", "charge": 2, "stable_for_fermi_levels_eV": [0.0, 0.08], "net_spin_μB": 2, "structure": "One Ca lies on a 4-fold site of Al, with 5 N at 2.16 to 2.87 Å. One Ca lies 0.36 Å from a 4-fold site of Al, with 5 N at 2.18 to 2.63 Å. Those two atoms are 3.24 Å apart. Its largest moments, in μB, are 0.77 on N, -0.75 on N, 0.75 on N, 0.74 on N and 0.10 on Ca. With opposed moments it may be a broken-symmetry stand-in, in which case the true spin state and the gaps to other spins may differ.", "energy_eV": {"HSE06": -2550.482}, "of_which_Kumagai_Oba_correction_eV": 1.047, "nearest_atoms": ["Ca -0.80 -0.51 1.31", "Ca 0.80 0.51 -1.31", "N -2.63 0.54 0.83", "N -1.06 -0.60 -1.55", "N 0.68 2.66 -1.72", "N 2.60 -0.69 -1.72", "N 1.06 0.64 0.95", "N -0.87 -2.69 0.77", "N -0.85 -0.48 3.55", "N 0.69 0.43 -3.93"], "next_state_found": {"method": "HSE06", "higher_by_eV": {"HSE06": 0.0}, "net_spin_μB": 4, "structure": "One Ca lies on a 4-fold site of Al, with 5 N at 2.17 to 2.89 Å. One Ca lies 0.35 Å from a 4-fold site of Al, with 5 N at 2.17 to 2.63 Å. Those two atoms are 3.24 Å apart. Its largest moments, in μB, are 0.78 on N, 0.75 on N, 0.75 on N, 0.74 on N, 0.11 on Ca and 0.10 on Ca."}}, {"method": "HSE06", "charge": 1, "stable_for_fermi_levels_eV": [0.08, 0.56], "net_spin_μB": 3, "structure": "One Ca lies on a 4-fold site of Al, with 5 N at 2.17 to 2.89 Å. One Ca lies on a 4-fold site of Al, with 5 N at 2.16 to 2.73 Å. Those two atoms are 3.19 Å apart. Its largest moments, in μB, are 0.78 on N, 0.75 on N and 0.74 on N.", "energy_eV": {"HSE06": -2550.398}, "of_which_Kumagai_Oba_correction_eV": 0.341, "nearest_atoms": ["Ca 0.87 -0.41 1.27", "Ca -0.87 0.41 -1.27", "N -0.75 2.52 -1.71", "N 0.81 -2.52 0.77", "N -2.69 -0.69 -1.78", "N 1.04 -0.59 -1.61", "N 2.74 0.66 0.71", "N -1.07 0.62 0.99", "N 0.80 -0.44 3.51"], "next_state_found": {"method": "HSE06", "higher_by_eV": {"HSE06": 0.01}, "net_spin_μB": 1, "structure": "One Ca lies on a 4-fold site of Al, with 5 N at 2.16 to 2.88 Å. One Ca lies on a 4-fold site of Al, with 5 N at 2.15 to 2.73 Å. Those two atoms are 3.19 Å apart. Its largest moments, in μB, are 0.79 on N, 0.75 on N and -0.74 on N. With opposed moments it may be a broken-symmetry stand-in, in which case the true spin state and the gaps to other spins may differ."}}, {"method": "HSE06", "charge": 0, "stable_for_fermi_levels_eV": [0.56, 1.01], "net_spin_μB": 2, "structure": "One Ca lies on a 4-fold site of Al, with 4 N at 2.18 to 2.25 Å. One Ca lies on a 4-fold site of Al, with 5 N at 2.16 to 2.70 Å. Those two atoms are 3.18 Å apart. Its largest moments, in μB, are 0.78 on N and 0.74 on N.", "energy_eV": {"HSE06": -2549.841}, "of_which_Kumagai_Oba_correction_eV": 0, "nearest_atoms": ["Ca 0.80 -0.42 1.31", "Ca -0.80 0.42 -1.31", "N -0.69 2.53 -1.73", "N 2.66 0.58 0.76", "N 1.10 -0.60 -1.64", "N 0.86 -2.53 0.76", "N -2.64 -0.68 -1.79", "N -1.09 0.66 0.93", "N 0.84 -0.45 3.56"], "next_state_found": {"method": "HSE06", "higher_by_eV": {"HSE06": 0.03}, "net_spin_μB": 2, "structure": "One Ca lies on a 4-fold site of Al, with 4 N at 2.18 to 2.21 Å. One Ca lies on a 4-fold site of Al, with 5 N at 2.16 to 2.75 Å. Those two atoms are 3.16 Å apart. Its largest moments, in μB, are 0.79 on N and 0.73 on N."}}, {"method": "HSE06", "charge": -1, "stable_for_fermi_levels_eV": [1.01, 1.86], "net_spin_μB": 1, "structure": "One Ca lies on a 4-fold site of Al, with 4 N at 2.18 to 2.24 Å. One Ca lies on a 4-fold site of Al, with 5 N at 2.17 to 2.81 Å. Those two atoms are 3.12 Å apart. Its largest moments, in μB, are 0.78 on N.", "energy_eV": {"HSE06": -2548.831}, "of_which_Kumagai_Oba_correction_eV": 0.045, "nearest_atoms": ["Ca 0.77 -0.46 1.27", "Ca -0.77 0.46 -1.27", "N -2.58 -0.62 -1.80", "N -0.76 2.57 -1.80", "N 2.59 0.58 0.70", "N 0.80 -2.56 0.69", "N 1.07 -0.63 -1.72", "N -1.12 0.65 0.96", "N 0.78 -0.45 3.51"], "next_state_found": {"method": "HSE06", "higher_by_eV": {"HSE06": 0.12}, "net_spin_μB": 1, "structure": "One Ca lies on a 4-fold site of Al, with 4 N at 2.17 to 2.22 Å. One Ca lies on a 4-fold site of Al, with 4 N at 2.17 to 2.22 Å. Those two atoms are 3.12 Å apart. Its largest moments, in μB, are 0.80 on N."}}, {"method": "HSE06", "charge": -2, "stable_for_fermi_levels_eV": [1.86, 5.6], "net_spin_μB": 0, "structure": "One Ca lies on a 4-fold site of Al, with 4 N at 2.16 to 2.24 Å. One Ca lies on a 4-fold site of Al, with 5 N at 2.19 to 2.92 Å. Those two atoms are 3.15 Å apart.", "energy_eV": {"HSE06": -2546.973}, "of_which_Kumagai_Oba_correction_eV": 0.496, "nearest_atoms": ["Ca 0.00 0.93 1.27", "Ca 0.00 -0.93 -1.27", "N 0.00 -1.19 0.92", "N -1.82 -1.97 -1.88", "N 1.82 -1.98 -1.89", "N -1.83 1.95 0.60", "N 1.83 1.94 0.60", "N 0.00 1.21 -1.82", "N 0.00 0.88 3.50"], "next_state_found": {"method": "HSE06", "higher_by_eV": {"HSE06": 0.14}, "net_spin_μB": 0, "structure": "One Ca lies on a 4-fold site of Al, with 4 N at 2.13 to 2.24 Å. One Ca lies on a 4-fold site of Al, with 4 N at 2.14 to 2.25 Å. Those two atoms are 3.20 Å apart."}}, {"method": "HSE06", "charge": -3, "stable_for_fermi_levels_eV": null, "net_spin_μB": 1, "structure": "One Ca lies on a 4-fold site of Al, with 4 N at 2.15 to 2.26 Å. One Ca lies on a 4-fold site of Al, with 5 N at 2.20 to 2.94 Å. Those two atoms are 3.15 Å apart. No atom near it has a moment of 0.1 μB.", "energy_eV": {"HSE06": -2540.094}, "of_which_Kumagai_Oba_correction_eV": 1.25}], "search": {"charges_tried": [-4, -3, -2, -1, 0, 1, 2, 3, 4], "r2SCAN_relaxations_in_the_small_cell": 487, "r2SCAN_relaxations_in_the_main_cell": 58, "HSE06_relaxations": 37}, "host_crystal": {"lattice": "relaxed in r²SCAN", "primitive_cell_Å": ["3.1066 0.0000 0.0000", "-1.5533 2.6904 0.0000", "0.0000 0.0000 4.9785"], "atoms_Å": ["Al 0.0000 1.7936 0.0010", "Al 1.5533 0.8968 2.4902", "N 0.0000 1.7936 1.9008", "N 1.5533 0.8968 4.3900"], "static_permittivity_in_r2SCAN_xx_yy_zz": [7.7, 7.7, 9.1], "supercells": {"small": {"atoms": 72, "nearest_image_Å": 9.6}, "main": {"atoms": 160, "nearest_image_Å": 12.4, "matrix": [[-4, 0, 0], [1, -2, 2], [2, 5, 0]], "k_point": [0.188, 0.145, 0.25]}, "large": {"atoms": 320, "nearest_image_Å": 15.9}}}, "notes_on_the_results": {"notes_with_values_in_HSE06_unless_they_name_another_method": ["Ca_Al–Ca_Al(+2) has another spin within 0.1 eV, so its spin is undecided.", "Ca_Al–Ca_Al(+1) has another spin within 0.1 eV, so its spin is undecided."]}, "run_times": ["search of many r²SCAN relaxations, four at a time, in the small cell, 11 runs (72 atoms): 316 to 1,640 s each on 16 vCPUs (AMD EPYC).", "r²SCAN relaxation, in the main cell, 62 runs: 26 to 211 s each on 8 vCPUs (AMD EPYC, Intel Xeon).", "HSE06 band edges, in the primitive cell (4 atoms): 8 s on 32 vCPUs (AMD EPYC).", "r²SCAN band edges, in the primitive cell, 2 runs (4 atoms): 6 to 10 s each on 32 vCPUs (AMD EPYC).", "HSE06 relaxation, in the main cell, 38 runs: 5 to 13 s each on one H100.", "r²SCAN relaxation, in the large cell: 29 s on 32 vCPUs (AMD EPYC).", "r²SCAN relaxation, in the large cell, 5 runs: 5 to 8 s each on one H100.", "PBE0 relaxation, in the main cell, 6 runs: 4 to 9 s each on one H100.", "PBE0 band edges, in the primitive cell (4 atoms): 9 s on 32 vCPUs (AMD EPYC)."]}